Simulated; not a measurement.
{"material": "amorphous Ge₁₀Se₅₇S₃₃", "nominal_atomic_percent": {"Ge": 10.0, "S": 33.0, "Se": 57.0}, "how_its_cells_were_made": "A learned potential (a NEP) cooled 6 melts of about 100 atoms (starting temperature 1200 K) at 0.7 K/ps, under 0.3 GPa, and another, PET-MAD, annealed them. VASP, in r²SCAN+rVV10 without spin, then relaxed each glass's atoms and volume at 0 K. The melts were cooled under a load, which was chosen to bring six trial glasses near their measured densities. So fast a quench leaves more disorder than a real glass has, and the composition may really crystallise or unmix.", "cell": "Number 1 of 6. One cell's values scatter about the glass's.", "atoms_in_the_cell": {"Ge": 10, "S": 33, "Se": 57}, "structure": {"method": "A learned potential's quench, last relaxed in r²SCAN+rVV10 by our DFT code.", "cubic_cell_side_angstrom": 14.316, "positions_angstrom": {"Ge": [[6.39, 4.29, 13.07], [7.03, 0.93, 10.27], [11.28, 10.71, 3.15], [7.66, 8.28, 9.85], [0.88, 4.67, 5.36], [12.6, 4.26, 10.06], [3.2, 5.3, 14.24], [11.28, 7.43, 3.3], [0.08, 4.78, 12.96], [9.77, 10.01, 11.68]], "S": [[4.13, 10.07, 10.59], [5.84, 8.09, 8.5], [10.99, 9.01, 1.75], [2.41, 9.32, 4.88], [11.72, 5.75, 8.6], [10.0, 12.42, 2.49], [0.92, 2.47, 8.21], [2.09, 0.78, 11.36], [11.43, 4.72, 6.82], [14.17, 5.6, 10.89], [8.19, 0.54, 3.55], [0.72, 10.29, 0.21], [2.76, 0.9, 1.0], [10.78, 10.18, 5.28], [6.82, 11.21, 1.28], [13.8, 9.52, 11.01], [2.64, 8.67, 10.03], [4.0, 13.64, 0.99], [2.03, 3.73, 13.19], [9.55, 5.19, 6.18], [1.9, 9.51, 6.84], [6.64, 9.21, 0.87], [7.73, 2.49, 13.27], [6.47, 1.04, 12.51], [7.0, 5.86, 3.74], [13.56, 5.07, 3.9], [10.66, 1.92, 1.53], [10.81, 8.03, 12.04], [5.48, 2.14, 4.9], [13.95, 1.88, 2.19], [10.2, 0.41, 12.34], [6.48, 7.82, 4.02], [2.75, 10.4, 0.51]], "Se": [[3.92, 14.01, 10.79], [0.06, 6.68, 0.11], [3.19, 6.43, 7.4], [3.89, 0.74, 5.47], [10.55, 5.34, 2.5], [0.84, 6.02, 7.31], [8.35, 13.85, 7.36], [8.45, 2.75, 9.75], [4.98, 3.86, 11.22], [13.98, 9.63, 6.85], [13.54, 11.36, 3.42], [11.72, 13.73, 5.66], [8.14, 13.22, 9.63], [8.13, 3.48, 6.25], [0.74, 13.49, 10.43], [3.52, 12.13, 13.7], [13.76, 13.45, 6.74], [6.35, 1.59, 2.94], [7.4, 9.8, 11.62], [2.99, 4.87, 4.26], [14.02, 11.98, 1.19], [10.44, 11.41, 13.48], [5.05, 13.16, 6.22], [12.61, 9.08, 12.8], [10.35, 0.73, 7.07], [11.13, 3.79, 11.87], [1.84, 6.22, 1.62], [1.36, 0.8, 2.84], [13.35, 12.95, 11.87], [5.14, 4.29, 0.8], [2.69, 11.35, 4.05], [4.12, 6.05, 10.78], [12.87, 2.97, 13.22], [5.16, 8.4, 2.33], [13.3, 2.14, 9.21], [8.83, 13.09, 13.13], [1.38, 8.45, 11.77], [10.4, 10.75, 9.51], [11.38, 13.83, 10.76], [7.74, 6.24, 12.97], [9.53, 8.83, 8.46], [4.05, 4.53, 6.37], [4.38, 11.38, 8.92], [12.26, 0.46, 1.47], [4.93, 1.0, 9.07], [9.94, 8.12, 5.13], [13.59, 11.56, 8.11], [4.95, 11.84, 4.26], [8.32, 5.8, 1.93], [8.07, 11.48, 3.09], [0.55, 2.38, 6.03], [5.78, 9.94, 7.4], [13.61, 7.31, 3.8], [9.82, 2.04, 3.58], [6.97, 3.82, 8.25], [3.96, 7.1, 12.9], [8.36, 6.14, 10.71]]}}, "density": {"method": "The volume that VASP's r²SCAN+rVV10 gave after the learned potential's quench.", "known_error": "It was about 4% under the measured density in 32 chalcogenide glasses and films.", "g_per_cm3": 3.56}, "thermal_conductivity": {"method": "Calculated by the harmonic theory of Allen and Feldman, in r²SCAN+rVV10 without spin, by our plane-wave PAW DFT code. That relaxed the cell's atoms again at its volume, to 0.003 eV/Å, and found its force constants by perturbation theory, at 300 eV and Γ. They were interpolated to 4×4×4 wavevectors, with the long-ranged forces of the Born charges. A mode's diffusivity sums its couplings to the others by the heat flux, and we gave that sum's delta function a Gaussian's standard deviation of 0.43 meV, which is four spacings of the lower half of the modes. The modes have Bose–Einstein statistics, and the structure is frozen at every temperature. Anharmonicity, the long free paths of sound waves, any electrons' heat and a film's interfaces are left out.", "known_error": "It usually reads low, and it failed its check on changes. For about 35 chalcogenide glasses and films at room temperature, it gave a median of about 0.75 of the measured value, and 0.6 to 1.15 for eight in ten. Most bulk selenides read about 0.7, as did Ge₂Sb₂Te₅, the best-measured film, while one laboratory's films and two Te-rich glasses mostly read high. It followed the changes among bulk Ge–Ga–Se glasses, but among like tellurides it did worse than assuming none. Other temperatures are unchecked, and many such glasses soften or crystallise below 600 K.", "at_300_k_w_per_m_k": 0.125, "along_x_y_and_z_at_300_k_w_per_m_k": [0.158, 0.119, 0.0982], "by_temperature_w_per_m_k": {"100 K": 0.116, "150 K": 0.121, "200 K": 0.123, "250 K": 0.124, "300 K": 0.125, "400 K": 0.126, "500 K": 0.126, "600 K": 0.126}}, "dielectric_response": {"method": "Perturbation theory in r²SCAN+rVV10 by our DFT code, on one shifted k-point, with the ions' part from the harmonic modes at Γ. One soft mode can dominate that part in a cell.", "known_error": "These weren't checked against measurements, and defect levels in a quenched cell's gap can inflate them. In 99 chalcogenide cells the electronic constant was a median 6% above that of a method in VASP, and the static one 9%.", "electronic_dielectric_constant": 5.99, "static_dielectric_constant": 7.28, "mean_born_charges_e": {"Ge": 2.36, "S": -0.43, "Se": -0.16}}, "run_times": ["r²SCAN+rVV10 relaxation, perturbation theory with a field and Allen–Feldman sums in our DFT code (100 atoms): 832 s on 16 vCPUs (AMD EPYC)."]}